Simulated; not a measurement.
{"formula": "Sc2Au6Zn", "space_group": "P4_2/mnm", "property": "orbital make-up of the electronic states", "method": {"name": "r²SCAN, with Löwdin's projections of the states", "program": "our DFT code", "known_error": "In our tests on 61 crystals, our DFT code and VASP agreed within 0.05 eV on a centre and 1 point on a share nine times in ten, but another choice of orbitals often changes a share by 10 to 60% of itself, and typically moves a centre by 0.1 eV, or by 0.3 for an early metal's d and 0.7 for a metal's p."}, "notes": ["Our DFT code projects the states on free atoms' orbitals, made orthogonal by Löwdin's method, and our own script averages over energy, so counts and shares are approximate.", "A shell's centre is the mean energy of the middle 80% of its filled states, over all its element's atoms, and its marks are the means around their 10% and 90% points. Its count includes its share of the bonds, so a formally empty shell has one too.", "In our tests against measurement (in arXiv:1505.05245 and arXiv:2007.11150), r²SCAN put the d states of Zn and Cd 1.6 to 3.2 eV too high.", "Energies are from the Fermi level, and states are counted down to −12 eV, or −17 for Sc 3d and Zn 3d. A shell may have gaps between its marks, so its centre is a mean and needn't be a level. Weight in a distant band can pull a mark far out, and the centre too.", "Densities of states are of both spins, and are converged to about 5%, except beside narrow peaks and in dips. Those at the Fermi level are averaged over about 0.1 eV, so beside a steep edge they take in its tail.", "The d shell of Sc is wide enough to take in part of the neighbours' states, so its weight in the filled states and at the Fermi level can be too high.", "These states are calculated without spin–orbit coupling, which would split Au 5d."], "caution": "Some of these results are doubtful; see the notes after them.", "values": {"filled_shells": {"Sc 3d": {"electrons_per_atom": 2.0, "centre_eV": -2.9, "lower_mark_eV": -6.5, "upper_mark_eV": -0.3}, "Au 5d": {"electrons_per_atom": 9.7, "centre_eV": -4.96, "lower_mark_eV": -6.5, "upper_mark_eV": -3.4}, "Zn 3d": {"electrons_per_atom": 10.0, "centre_eV": -7.72, "lower_mark_eV": -7.9, "upper_mark_eV": -6.7}}, "states_at_the_fermi_level_per_eV_per_atom": 0.36, "mean_states_per_eV_per_atom_in_ranges_from_the_fermi_level": {"−1.5 to 0 eV": 0.33, "−0.3 to 0 eV": 0.3, "0 to 0.3 eV": 0.39, "0 to 1.5 eV": 0.44}, "shares_at_the_fermi_level_percent": {"Sc 3d": 47, "Au 5d": 12, "the rest": 41}, "states_at_the_fermi_level_per_eV_per_atom_of_its_element": {"Sc 3d": 0.76, "Au 5d": 0.066, "Zn 3d": 0.005}}, "structure": {"cell": {"a": 8.648, "c": 4.24}, "sites": [["Sc", "4f", 0.3083, 0.3083, 0], ["Au", "4g", 0.3628, 0.6372, 0], ["Au", "8i", 0.0222, 0.6723, 0], ["Zn", "2a", 0, 0, 0]], "relaxed_in": "r²SCAN", "starting_structure": "a calculated one from the Alexandria database"}, "ground_state": {"method": "r²SCAN", "program": "our DFT code", "energy_above_hull_meV_per_atom": 43, "magnetic_order": "none"}, "notes_on_the_results": {"notes": ["Within 1.5 eV of the Fermi level the density of states, per eV and atom and averaged over about 0.1 eV, is highest (0.65) at the upper end of that range. Within 1.5 eV of the Fermi level it is lowest (0.28) at −0.25 eV.", "The rest of the states lies in shells that aren't named, such as most elements' outer s, or in no orbital, as between the atoms. At the Fermi level it is so large that the named shells are a poor description. Most metals' empty p shells aren't projected on, so their neighbours' counts and shares take in part of that weight."]}, "run_times": {"this_property": ["Our DFT code, r²SCAN single point with density of states (18 atoms, 144 k-points, 1,024-point k-mesh for the density of states): 42 s on 16 vCPUs (Intel Xeon)."]}}